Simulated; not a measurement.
{"property": "how strain changes a hop's barrier", "host": "zinc-blende GaAs", "formula": "GaAs", "defect": "an interstitial Ge", "symbol": "Ge_i", "method": "Plane-wave PAW DFT, in a supercell of 256 sites with one k-point away from Γ, Gaussian smearing of 0.01 eV and no symmetry, at 0 K and without vibrations, dispersion or spin–orbit coupling. The starts are the lowest form and the highest saddle of the lowest path for long-range travel that a search with elastic bands had found in r²SCAN, without strain and with an older build. r²SCAN relaxed the atoms to 0.005 eV/Å without strain, and to 0.01 at each strain of the series. The saddle, to twice those forces, came from a minimum-mode search that tested its curvature and order once but not its ends, and was mostly followed by relaxations across that mode and our own Newton steps along it. HSE06 and PBEsol each moved the atoms again, without strain. Each method has its own lattice and elastic constants, and its cutoff's middle is 450 eV in r²SCAN, 390 eV in HSE06 and 390 eV in PBEsol. Each relaxed cell was searched for lower electronic states. A strained one starts from the unstrained structure and magnetic order, so another form may come lower under strain. Dipoles come from the stress less the perfect supercell's, averaged over the defect's own symmetry. Charged formation energies have Kumagai and Oba's correction, with r²SCAN's static permittivity and its slope in the strain. Their dipoles take the band edge's own slope, in place of the program's estimated offset. A barrier is a plain difference of energies.", "known_error": "This kind missed its check against measurements. The main methods missed five measured migration volumes, all small, by 93% of their mean size on average. Only one was in a host with a gap, germanium, where r²SCAN has the right sign but over twice the size. No saddle's anisotropy was checked. A migration volume can depend on the supercell's size, mostly in oxides and Ge. In r²SCAN a larger supercell changed 13 of 77 migration volumes by over 10% and 0.5 Å³, with a median of 19% among those. Ten of them were among the 32 in oxides, and two among the five in Ge.", "definitions": "Strain and stress are positive in tension. The conventional cell's a lies along x and its b in the plane of x and y, and tensors are listed as xx, yy, zz, yz, xz and xy. The elastic dipole is minus the formation energy's slope in the strain, with the atoms' chemical potentials fixed. The relaxation volume is that energy's slope in the pressure, where 1 Å³ is 6.24 meV/GPa. It's the crystal's change of volume at a fixed number of sites. An atom's listed neighbours are only its nearest, and may leave out bonds that are over about a tenth longer. A charged defect's values depend on where its electrons go, and have the Fermi level tied to the valence band's top unless they name the conduction band. Where a strain splits either edge, dipoles and slopes take its mean. The barrier is the saddle's energy over the lowest form's, which needn't lie beside it, and leaves out the defect's formation. The migration dipole is the saddle's less the mean over the lowest form's orientations, and a positive migration volume means that pressure raises the barrier. Under biaxial strain the crystal is a film on the named plane with a free face, and under uniaxial stress a bar along the named direction with free sides, both by linear elasticity. Slopes are for the printed orientation under each equivalent plane or direction. The series takes at each sign the one that lowers the energy most, as if the defect could turn, and does so for the form and the saddle separately, so it gives the easiest copy of this hop, which needn't be enough for long-range travel. The barrier's slopes hold only while a strain splits the lowest form's orientations by less than kT.", "notes": ["This charge needn't be the stable one at a given Fermi level.", "The series changes the barrier by more than the margin at which the search met another form. No such rival was strained, so at the larger strains this needn't be the barrier to travel.", "At a biaxial strain of +2% in r²SCAN, the saddle may have changed its form, as an atom moved 0.56 Å."], "host_crystal": {"space_group": "F-43m", "a_b_c_Å": {"r²SCAN": [5.668, 5.668, 5.668], "HSE06": [5.684, 5.684, 5.684], "PBEsol": [5.659, 5.659, 5.659]}, "volume_per_atom_Å3": {"r²SCAN": 22.76, "HSE06": 22.95, "PBEsol": 22.66}, "bulk_modulus_GPa": {"r²SCAN": 72, "HSE06": 72, "PBEsol": 69}, "elastic_constants_in_r²SCAN_GPa": {"C11": 117, "C12": 50, "C44": 60}, "band_gap_eV": {"r²SCAN": 0.96, "HSE06": 1.28, "PBEsol": 0.43}, "gap_under_pressure_meV_per_GPa": {"r²SCAN": 110.7, "HSE06": 117.0, "PBEsol": 107.0}}, "lowest_form": {"charge": 2, "net_spin_μB": 0, "structure_in_r²SCAN": {"point_group_within_0.04_Å": "-43m", "in_words": "One Ge lies between the sites, with 4 Ga at 2.67 Å and 6 As at 2.87 Å.", "nearest_atoms_Å": ["Ge 0.00 0.00 0.00", "Ga 1.54 -1.55 1.54", "Ga -1.54 1.54 1.55", "Ga -1.54 -1.55 -1.54", "Ga 1.54 1.54 -1.54", "As -2.87 0.00 0.00", "As 0.00 -2.87 0.00", "As 2.87 0.00 0.00", "As 0.00 2.87 0.00", "As 0.00 0.00 2.87", "As 0.00 0.00 -2.87"]}, "Bader_charges_and_volumes_in_r²SCAN": "Ge +0.40 e and 16.8 Å³; the perfect host's As -0.77 e and 28.9 Å³; the perfect host's Ga +0.77 e and 16.6 Å³", "elastic_dipole_eV": {"r²SCAN": [10.6, 10.6, 10.6, 0.0, 0.0, 0.0], "HSE06": [10.2, 10.2, 10.2, 0.0, 0.0, 0.0], "PBEsol": [9.9, 9.9, 9.9, 0.0, 0.0, 0.0]}, "relaxation_volume_Å3": {"r²SCAN": 23.4, "HSE06": 22.7, "PBEsol": 23.0}, "relaxation_volume_with_the_Fermi_level_at_the_conduction_band_Å3": {"r²SCAN": 58.8, "HSE06": 60.2, "PBEsol": 57.2}}, "saddle": {"charge": 2, "net_spin_μB": 0, "structure_in_r²SCAN": {"point_group_within_0.04_Å": "m", "in_words": "One Ge lies between the sites, with 1 As at 2.25 Å, 1 Ga at 2.45 Å and 1 Ga at 2.64 Å. One As lies between the sites, with 1 Ge at 2.25 Å and 2 Ga at 2.54 Å. A site of As, which in the perfect crystal has 4 neighbours at a mean 2.45 Å, is empty, with 3 Ga at 2.74 to 2.84 Å and 1 Ga at 3.17 Å from its middle. The host's other largest moves are Ga by 0.72 Å and Ga by 0.40 Å.", "nearest_atoms_Å": ["As 0.90 -0.50 0.50", "Ge -1.02 0.33 -0.33", "Ga -1.76 1.98 -1.98", "Ga 1.71 -1.44 -1.72", "Ga 1.71 1.72 1.44", "Ga -1.42 -1.52 1.52"]}, "Bader_charges_and_volumes_in_r²SCAN": "Ge +0.21 e and 23.9 Å³; As -0.57 e and 25.9 Å³", "elastic_dipole_eV": {"r²SCAN": [15.7, 14.3, 14.3, -1.5, 4.3, -4.3], "HSE06": [15.0, 14.0, 14.0, -1.7, 4.3, -4.3], "PBEsol": [13.5, 13.0, 13.0, -1.6, 3.4, -3.4]}, "relaxation_volume_Å3": {"r²SCAN": 32.7, "HSE06": 31.8, "PBEsol": 30.4}, "relaxation_volume_with_the_Fermi_level_at_the_conduction_band_Å3": {"r²SCAN": 68.1, "HSE06": 69.3, "PBEsol": 64.6}}, "hop": {"largest_moves_between_its_ends": "Ge by (2.6, 0.3, -0.3) Å and As by (1.0, -1.0, 1.0) Å", "barrier_eV": {"r²SCAN": 1.34, "HSE06": 1.44, "PBEsol": 1.41}, "migration_dipole_eV": {"r²SCAN": [5.1, 3.7, 3.7, -1.5, 4.3, -4.3], "HSE06": [4.7, 3.7, 3.7, -1.7, 4.3, -4.3], "PBEsol": [3.5, 3.0, 3.0, -1.6, 3.4, -3.4]}, "migration_volume_Å3": {"r²SCAN": 9.3, "HSE06": 9.1, "PBEsol": 7.4}, "slopes_of_the_barrier": {"meV_per_%_of_biaxial_strain": {"(0 0 1), (0 1 0)": {"r²SCAN": -57, "HSE06": -53, "PBEsol": -39}, "(1 0 0)": {"r²SCAN": -31, "HSE06": -34, "PBEsol": -29}}, "meV_per_%_of_strain_under_uniaxial_stress": {"[1 1 0], [1 0 -1]": {"r²SCAN": 16, "HSE06": 18, "PBEsol": 16}, "[1 -1 0], [1 0 1]": {"r²SCAN": -71, "HSE06": -70, "PBEsol": -54}, "[0 1 1]": {"r²SCAN": 0, "HSE06": 0, "PBEsol": 2}, "[0 1 -1]": {"r²SCAN": -30, "HSE06": -34, "PBEsol": -31}}}, "classical_rates_with_an_assumed_prefactor_of_1e13_per_s": {"at_400_°C": {"log10_of_hops_per_s": {"r²SCAN": 3.0, "HSE06": 2.2, "PBEsol": 2.4}, "factor_at_1_GPa_of_pressure": {"r²SCAN": 0.37, "HSE06": 0.38, "PBEsol": 0.45}, "range_of_the_methods_in_decades": 0.7}}}, "agreement_of_the_methods": "Each of the defect's volumes and slopes has 3 methods. Of the 10 that aren't close to zero, they agree on every sign, and their range is a median 12% of the largest size.", "series_in_r²SCAN": {"hydrostatic_pressure": {"volume_change_%": [-1.5, 0.0, 1.5], "pressure_GPa": [1.13, 0.0, -1.05], "lowest_form": {"mean_distance_from_Ge_to_its_4_nearest_Ga_Å": [2.664, 2.674, 2.684]}, "saddle": {"mean_distance_from_Ge_to_its_1_nearest_As_Å": [2.246, 2.246, 2.246]}, "barrier_eV": [1.403, 1.34, 1.277]}, "biaxial_strain_on_(0 0 1)_unless_another_is_named": {"strain_%": [-2.0, -1.0, 0.0, 1.0, 2.0], "stress_GPa": [-2.68, -1.29, 0.0, 1.2, 2.31], "volume_change_per_unit_strain": 1.15, "lowest_form": {"mean_distance_from_Ge_to_its_4_nearest_Ga_Å": [2.659, 2.667, 2.674, 2.682, 2.69]}, "saddle": {"plane": ["(1 0 0)", "(1 0 0)", null, "(0 0 1)", "(0 0 1)"], "mean_distance_from_Ge_to_its_1_nearest_As_Å": [2.243, 2.244, 2.246, 2.25, 2.311]}, "barrier_eV": [1.386, 1.367, 1.34, 1.27, 1.157]}, "uniaxial_stress_along_[1 1 0]_unless_another_is_named": {"strain_%": [-1.0, 0.0, 1.0], "stress_GPa": [-1.26, 0.0, 1.19], "volume_change_per_unit_strain": 0.56, "lowest_form": {"mean_distance_from_Ge_to_its_4_nearest_Ga_Å": [2.67, 2.674, 2.678]}, "saddle": {"direction": ["[1 1 0]", null, "[1 -1 0]"], "mean_distance_from_Ge_to_its_1_nearest_As_Å": [2.247, 2.246, 2.247]}, "barrier_eV": [1.321, 1.34, 1.261]}}, "run_times": ["r²SCAN relaxation and search for lower states of the perfect supercell, in the DFT code (256 atoms): 281 s on 32 vCPUs (AMD EPYC).", "r²SCAN relaxation and search for lower states, in the DFT code (257 atoms): 1,029 s on 32 vCPUs (Intel Xeon).", "r²SCAN relaxations and searches for lower states under strain of the perfect supercell, in the DFT code, 5 runs (256 atoms): 476 to 838 s each on 32 vCPUs (AMD EPYC).", "r²SCAN relaxations and searches for lower states under strain, in the DFT code (257 atoms): 2,771 s on 32 vCPUs (AMD EPYC).", "r²SCAN saddle search and search for lower states, in the DFT code (257 atoms): 2,766 s on 32 vCPUs (Intel Xeon).", "r²SCAN saddle searches and searches for lower states under strain, in the DFT code (257 atoms): 4,084 s on 32 vCPUs (Intel Xeon).", "HSE06 relaxation and search for lower states of the perfect supercell, in the DFT code (256 atoms): 90 s on one H200.", "HSE06 relaxation and search for lower states, in the DFT code (257 atoms): 85 s on one H200.", "HSE06 saddle search and search for lower states, in the DFT code (257 atoms): 116 s on one H200.", "PBEsol relaxation and search for lower states of the perfect supercell, in the DFT code (256 atoms): 171 s on 32 vCPUs (AMD EPYC).", "PBEsol relaxation and search for lower states, in the DFT code (257 atoms): 207 s on 32 vCPUs (AMD EPYC).", "PBEsol saddle search and search for lower states, in the DFT code (257 atoms): 515 s on 32 vCPUs (Intel Xeon)."]}